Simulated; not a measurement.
{"formula": "C18H10Cl8CuF4N2S2", "space_group": "P-1", "property": "magnetic ground state among collinear orders", "method": {"name": "r²SCAN+rVV10", "program": "dft", "known_error": "On insulators without a U in our tests, it told rightly whether a magnet has a net moment or is an antiferromagnet in 124 of 135, missed measured ordered moments by 0.4 μB on average, and gave an order to 9 of 22 that really have none. Its competing phases and elements may have used one too. Put on one zero, their energies agreed within 0.13 meV per atom in nine of ten, but about one magnetic run in fifty ended in another state."}, "notes": ["The moments are spins alone, and a site's is that within a sphere whose radius is about 0.4 of its atom's shortest bond.", "A label such as Cl2 counts that element's sites, in the structure's order.", "r²SCAN binds monovalent Cu in halides too weakly against divalent Cu and the metal, by 0.3 to 0.5 eV for each Cu atom in our tests against measurement. So it makes the real CuCl, CuBr and CuI unstable, and halides with less Cu too stable.", "Without a U, the gap in r²SCAN+rVV10 of a compound with moments on an open d shell can be several times too narrow."], "caution": "Some of these results are doubtful; see the notes after them.", "values": {"magnetic_order": "ferromagnetic", "kind_of_order_is_decided_in_this_method": false, "net_moment_μB_per_formula_unit": 1.0, "magnetisation_T": 0.019, "site_moments_μB": {"N": 0.06, "Cu": 0.58, "Cl2": 0.09}, "list_of_orders": [{"order": "spins opposed in all of the Cu–Cu pairs at 7.29 Å, all at 8.85 Å and all at 10.85 Å", "energy_meV_per_magnetic_atom": -0.3}, {"order": "spins opposed in all of the Cu–Cu pairs at 7.29 Å, none at 8.85 Å and none at 10.85 Å", "energy_meV_per_magnetic_atom": -0.3}, {"order": "spins opposed in all of the Cu–Cu pairs at 7.29 Å, all at 8.85 Å and none at 10.85 Å", "energy_meV_per_magnetic_atom": -0.3}, {"order": "spins opposed in all of the Cu–Cu pairs at 7.29 Å, none at 8.85 Å and all at 10.85 Å", "energy_meV_per_magnetic_atom": -0.2}, {"order": "parallel spins", "energy_meV_per_magnetic_atom": 0}]}, "structure": {"cell": {"a": 7.287, "b": 8.85, "c": 10.854, "alpha": 101.07, "beta": 107.68, "gamma": 102.72}, "sites": [["N", "2i", 0.0659, 0.7957, 0.9539], ["H", "2i", 0.1622, 0.5871, 0.2374], ["H", "2i", 0.1344, 0.9474, 0.6443], ["H", "2i", 0.1859, 0.3965, 0.86], ["H", "2i", 0.3672, 0.8992, 0.0727], ["H", "2i", 0.4589, 0.6477, 0.0202], ["Cu", "1a", 0, 0, 0], ["C", "2i", 0.0412, 0.4823, 0.1684], ["C", "2i", 0.0795, 0.3363, 0.1317], ["C", "2i", 0.1536, 0.5098, 0.8861], ["C", "2i", 0.2043, 0.8739, 0.5925], ["C", "2i", 0.2547, 0.788, 1.0064], ["C", "2i", 0.3041, 0.647, 0.9756], ["C", "2i", 0.3603, 0.3491, 0.4546], ["C", "2i", 0.4112, 0.4205, 0.3609], ["C", "2i", 0.4476, 0.4272, 0.5912], ["S", "2i", 0.3236, 0.3117, 0.1894], ["Cl", "2i", 0.089, 0.8422, 0.4169], ["Cl", "2i", 0.166, 0.1001, 0.8736], ["Cl", "2i", 0.1654, 0.6882, 0.6344], ["Cl", "2i", 0.4643, 0.9772, 0.6491], ["F", "2i", 0.228, 0.2034, 0.4139], ["F", "2i", 0.3933, 0.3546, 0.6768]], "relaxed_in": "r²SCAN+rVV10", "starting_structure": "a measured one from the Crystallography Open Database"}, "ground_state": {"method": "r²SCAN+rVV10", "program": "dft", "energy_above_hull_meV_per_atom": 282}, "notes_on_the_results": {"notes": ["By their coarse meshes of k-points, the list's energies can be several meV off.", "Its volume ends 6% smaller than in the measured structure from which it began. The calculation leaves out thermal and zero-point expansion.", "The magnetic order is undecided, since the lowest states are too close to rank with confidence. One of them has opposed spins and no net moment, and the values are for another. The spins lie 7.3 Å or more apart and hardly couple, so they would be paramagnetic at all but the lowest temperatures.", "No state is clearly lower than this one, of those found from nine collinear starts. The list's distances and energies, per Cu, are from rougher runs with fewer k-points, on the structure relaxed from parallel spins. With the full k-points, and relaxed only where that promised a gain, the best other state lies 0.3 meV per Cu lower. That is so slight that parallel spins are shown by convention. The gap depends on the order: in r²SCAN+rVV10 and on the same k-points, another state, with opposed spins and no net moment, has a gap that is 0.08 eV wider. The list leaves out further states, from −0.1 up."]}}